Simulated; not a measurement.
{"formula": "NaSiBO4", "space_group": "P6_3", "property": "relaxed structure and formation energy", "method": {"name": "r²SCAN", "program": "dft", "known_error": "On oxides and halides in our tests, it missed measured formation enthalpies by 0.07 eV per atom and volumes by 1% on average. Its competing phases and elements may have used any of our builds. Put on one zero, their energies agreed within 0.13 meV per atom in nine of ten, but about one magnetic run in fifty ended in another state."}, "notes": ["A learned potential took the relaxation's first steps, and DFT finished it. No distortion of lower symmetry was looked for, except any that an order of spins or orbitals brings, so the crystal may be unstable against one.", "The hull is built from a list of measured and predicted phases of these elements, in the same method. Most of those were relaxed by a learned potential and then loosely by DFT, which in a few left the potential's cell as it was.", "A label such as Na1 counts that element's sites, in the structure's order.", "The formation energy is relative to bcc Na, diamond Si, α-rhombohedral B and O₂ molecules.", "A real form can lie above another if it is made at high pressure or temperature. DFT can also misrank two forms, as r²SCAN puts rutile above anatase, and hcp Co above bcc.", "The gap in r²SCAN is typically 20 to 30% too narrow, by our tests."], "structure": {"cell": {"a": 8.031, "c": 7.693}, "sites": [["Na", "2a", 0, 0, 0], ["Na", "2b", "1/3", "2/3", 0.0326], ["Na", "2b", "1/3", "2/3", 0.464], ["Si", "6c", 0.0221, 0.339, 0.7187], ["B", "6c", 0.0184, 0.3383, 0.3387], ["O", "6c", 0.0731, 0.5295, 0.2642], ["O", "6c", 0.0933, 0.3677, 0.5184], ["O", "6c", 0.1127, 0.2521, 0.2401], ["O", "6c", 0.1903, 0.7902, 0.8401]], "relaxed_in": "r²SCAN", "before_relaxation": {"source": "a calculated one from the Materials Project", "space_group": "P6_3", "cell": {"a": 8.135, "c": 7.786}, "sites": [["Na", "2a", 0, 0, 0], ["Na", "2b", "1/3", "2/3", 0.0303], ["Na", "2b", "1/3", "2/3", 0.4628], ["Si", "6c", 0.0216, 0.3394, 0.7188], ["B", "6c", 0.0179, 0.3381, 0.3389], ["O", "6c", 0.0714, 0.5279, 0.2647], ["O", "6c", 0.0909, 0.3678, 0.5186], ["O", "6c", 0.1143, 0.2542, 0.2417], ["O", "6c", 0.1895, 0.7909, 0.8386]]}}, "values": {"formation_energy_eV_per_atom": -2.717, "energy_above_hull_meV_per_atom": 9, "cohesive_energy_eV_per_atom": 6.05, "band_gap_eV": 6.3, "gap_is_direct": true, "least_direct_gap_eV": 6.3, "density_g_per_cm3": 2.92, "volume_Å3_per_atom": 10.23, "magnetic_order": "none", "dimensions_of_bonding": 3, "is_polar": true, "nearest_neighbours_Å": {"B–O": 1.46, "Si–O": 1.62, "Na–O": 2.24}, "neighbours": {"Na1": "12 O (3 at 2.55, 6 at 2.66 and 3 at 3.04 Å) [distorted NaO₁₂ icosahedron]", "Na2": "6 O (3 at 2.37 and 3 at 2.54 Å) [NaO₆ octahedron, angles 76 to 99°]", "Na3": "6 O (3 at 2.24 and 3 at 2.38 Å)", "Si": "4 O (2 at 1.62 and 2 at 1.63 Å) [SiO₄ tetrahedron]", "B": "4 O (1 at 1.46, 1 at 1.47 and 2 at 1.48 Å)", "O1 and O3": "1 B at 1.47 to 1.48 Å, 1 Si at 1.62 to 1.63 Å (B–O–Si 131 to 140°) and 2 Na at 2.38 to 2.66 Å", "O2": "1 B at 1.48 Å, 1 Si at 1.62 Å (B–O–Si 141°) and 2 Na at 2.24 and 2.66 Å", "O4": "1 B at 1.46 Å, 1 Si at 1.63 Å (B–O–Si 128°) and 2 Na at 2.37 and 3.04 Å"}, "shortest_distances_of_other_pairs_Å": {"Na–B": 2.76, "Na–Si": 3.13, "Na–Na": 3.32}, "lowest_mixture_of_other_formulas": [{"formula": "Na3B7O12", "space_group": "P-1", "share_of_atoms": 0.37, "formation_energy_eV_per_atom": -2.548, "structure_is_from": "the Materials Project"}, {"formula": "NaSi3BO8", "space_group": "P-1", "share_of_atoms": 0.328, "formation_energy_eV_per_atom": -2.863, "structure_is_from": "the Materials Project"}, {"formula": "Na2Si2O5", "space_group": "P2_1/c", "share_of_atoms": 0.302, "formation_energy_eV_per_atom": -2.728, "structure_is_from": "the Materials Project"}], "energy_above_that_mixture_meV_per_atom": -11}, "measured": ["Measured: volume 10.25 Å³/atom (diffraction)."], "notes_on_the_results": {"notes": ["Through its 12 O, Na1 shares faces with 2 Na and 3 B, edges with 6 Si, and corners with 6 Na and 3 B. Through its 6 O, Na2 shares a face with 1 Na, and corners with 3 Na (Na–O–Na 117°), 6 Si and 6 B. Through its 6 O, Na3 shares a face with 1 Na, edges with 3 B, and corners with 3 Na (Na–O–Na 142°) and 6 Si. Through its 4 O, Si shares edges with 2 Na, and corners with 4 Na and 4 B. Through its 4 O, B shares a face with 1 Na, an edge with 1 Na, and corners with 3 Na and 4 Si.", "The crystal lies 9 meV per atom above another structure of this formula, in space group P2_1/c. That structure has a formation energy of −2.726 eV per atom and 10.2 Å³ per atom, and is listed with 84 atoms in its primitive cell. On its own mesh of k-points, that structure's gap is 6.5 eV in r²SCAN. The Materials Project or the COD lists a sample in that space group.", "The relaxed crystal is itself among the listed phases, one from the Materials Project, and the Materials Project or the COD lists a sample in its space group.", "No moments survive from a start with parallel spins.", "The band gap is direct, at Γ."]}, "run_times": {"relaxation_and_ground_state": ["The learned potential PET-MAD, first guess at the structure, which DFT may not use (42 atoms): 12 s on 4 vCPUs (Intel Xeon).", "r²SCAN single point, 2 runs (42 atoms): 14 s (3×3×3 k-mesh, spin-polarised) and 15 s (5×5×5 k-mesh) on 16 vCPUs (AMD EPYC).", "r²SCAN relaxation (42 atoms, 3×3×3 k-mesh, 4 steps): 10 s on 16 vCPUs (AMD EPYC).", "r²SCAN single point with band energies (42 atoms, 3×3×3 k-mesh, bands at 48 k-points): 25 s on 16 vCPUs (AMD EPYC).", "r²SCAN single point with band energies (42 atoms, 3×3×3 k-mesh, bands at 3 k-points): 27 s on 4 vCPUs (AMD EPYC).", "Together these used 20 vCPU-minutes."]}}